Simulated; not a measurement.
{"material": "amorphous SiO₂/largely crystalline HfO₂ with an oxide layer of 50% Sn and 50% Zr", "family": "dipole layers between amorphous silica and largely crystalline hafnia", "design": {"dopant": "Zr", "codopant": "Sn", "share": 50}, "added_cations_1e14_per_cm2": {"Sn": 3.63, "Zr": 3.63}, "method": "Learned potentials made this structure. NEP89 quenched the two films, and PET-MAD relaxed them, and then, with every mass set to 25 u, melted the middle of the stack at 5000 K, held it at 3200 K for 4.5 ps, cooled it to 1400 K in 9 ps and then to 100 K, and relaxed it. r²SCAN at 500 eV (PAW, Γ point, dipole correction) then relaxed it for up to 12 steps, towards 0.12 eV/Å. Atoms tagged 0 stayed where the potentials put them, and those tagged 2 moved as one body. The undoped stacks' and crystalline oxides' values were calculated beforehand in the DFT code, with the same PAW files. A threshold shift is the vacuum step of a blank, which is the same stack with a layer of HfO₂, less this stack's.", "check_against_measurements": "This method missed its check: for six elements, differences between mean shifts were 0.32 V off, where 0.25 was allowed and predicting no change gives 0.44. That supports a large change's direction, and not its size. The other quantities are unchecked. No measured shift was compared for Sn. No measured shift was compared for Zr.", "limits": "There is no silicon channel, gate metal or fixed charge, and the layer was put at the interface by hand. The potentials have no explicit long-range electrostatics. PET-MAD's energies favour large dipoles more than r²SCAN's do, so it probably exaggerates differences between layers. The slab's free faces can set its gap. The melt's height is fixed by an assumed volume for each oxide, which the added thickness mostly repeats.", "note": "This is one small glass. Its step scatters from glass to glass by 0.6 to 1.2 V, depending on the layer, so only the mean of many is a prediction. A state's shares are as the DFT code divides it among the atoms, and another division would give other shares.", "zero_of_the_shifts": "The blank only adds HfO₂ to HfO₂, which should shift nothing, yet its vacuum step lies 0.26 ± 0.05 V from that of the stack with no layer, for an unknown cause. So the zero of these shifts is unsure by about that much, and those from the blank were mostly more negative than the measured ones. This layer's mean shift is negative from the blank and positive from the stack with no layer, so the calculation doesn't show which way it moves a threshold.", "threshold_shift_of_all_cells_V": {"mean": -0.092, "standard_error": 0.066, "cells": 121, "mean_from_the_stack_with_no_layer": 0.193}, "r2SCAN": {"vacuum_step_hafnia_less_silica_eV": -2.536, "slab_gap_eV": 3.261, "highest_filled_state_shares": {"O": 0.95, "Si": 0.05, "Hf": 0.0, "Sn": 0.0, "Zr": 0.0}, "lowest_empty_state_shares": {"O": 0.44, "Si": 0.0, "Hf": 0.29, "Sn": 0.14, "Zr": 0.12}, "threshold_shift_V": 1.434, "largest_force_left_eV_per_angstrom": 0.02, "dopants": {"Sn": {"effective_coordination_number": 4.34, "oxygen_bond_angstrom": 2.054, "share_of_its_oxygens_on_Si": 0.24, "share_of_its_oxygens_on_Hf": 0.65}, "Zr": {"effective_coordination_number": 5.32, "oxygen_bond_angstrom": 2.065, "share_of_its_oxygens_on_Si": 0.33, "share_of_its_oxygens_on_Hf": 0.57}}, "Si_O_Si_bridges": 41, "oxygens_on_one_Si": 14, "O_O_bonds": 1}, "structure_from_the_learned_potentials": {"cell_angstrom": [10.5, 10.5, 29.0], "elements": "O Si O Si O O Si Si O Si O Si O O O O Si O O O O Si Si O O O Si O O O O O Si O O O O Si O O O O Si O O Si Si Si O O O Si O O Si O O O O O O Si Si O O O O O Si Si Si Si O O O O O Hf O Hf O Hf O O O O Hf O O O Hf O O O Hf Hf O O O O O Hf O O O Hf O O O O O Hf Hf Hf Hf Hf Hf O O Hf O O O O Hf Hf O Hf O O Hf O Hf O O O O Hf Hf Hf O O O O O Sn O Sn O O O O O Sn Zr Zr O Sn O Zr O O O O O O Zr O", "tags": "110001111000001110101000011001101010100010010100000011001001111111111100121211121111221212211211111221221222122112122122212212122222111122121211111111111111111111111111", "positions_angstrom": [[1.818, 7.029, 12.611], [5.823, 4.291, 14.673], [5.775, 4.204, 5.366], [0.482, 7.724, 6.01], [7.397, 4.171, 7.376], [4.284, 6.868, 14.072], [6.027, 1.09, 10.012], [9.512, 9.841, 12.45], [6.299, 4.481, 13.11], [7.151, 4.893, 5.929], [1.87, 5.605, 8.245], [2.647, 4.184, 8.255], [4.549, 8.046, 6.267], [10.038, 4.964, 7.241], [6.755, 2.42, 9.42], [5.991, 5.932, 10.865], [5.925, 7.046, 9.702], [0.224, 9.252, 5.465], [7.411, 7.746, 9.645], [6.677, 8.81, 7.38], [5.942, 1.236, 11.614], [1.114, 0.074, 5.918], [10.056, 5.0, 5.61], [2.691, 8.866, 8.171], [0.391, 0.531, 7.286], [1.25, 1.315, 15.082], [1.907, 3.756, 11.282], [0.072, 7.45, 7.585], [1.223, 1.496, 5.136], [9.926, 5.816, 9.621], [9.187, 8.188, 16.457], [8.544, 4.627, 5.105], [3.437, 9.056, 9.614], [0.797, 4.043, 5.129], [2.697, 3.846, 9.845], [3.434, 2.932, 5.421], [6.881, 10.295, 9.568], [5.918, 7.465, 6.898], [4.088, 4.281, 7.52], [10.306, 6.548, 5.127], [1.188, 2.292, 11.245], [8.363, 1.619, 7.471], [0.286, 5.98, 8.266], [9.286, 3.303, 10.708], [2.669, 10.062, 5.971], [6.899, 5.722, 12.229], [9.507, 0.617, 8.093], [7.537, 9.067, 8.726], [5.611, 6.534, 8.191], [2.092, 7.518, 5.958], [8.942, 9.605, 8.198], [4.738, 3.371, 6.323], [9.654, 0.948, 12.114], [9.946, 1.11, 9.552], [7.131, 2.637, 7.861], [1.788, 3.089, 7.383], [8.463, 5.507, 11.815], [5.706, 2.26, 7.094], [6.842, 6.506, 5.961], [6.244, 8.133, 15.468], [3.688, 0.125, 10.095], [10.146, 1.922, 10.914], [5.583, 7.799, 14.018], [4.784, 8.193, 9.898], [4.538, 0.976, 9.256], [0.035, 8.883, 11.643], [1.018, 6.133, 18.138], [2.334, 8.601, 10.639], [1.579, 8.492, 12.032], [9.669, 4.879, 10.929], [1.808, 2.898, 5.745], [3.081, 8.616, 6.605], [7.289, 0.544, 14.672], [2.05, 8.996, 23.891], [8.932, 2.754, 19.879], [5.551, 8.994, 23.887], [3.88, 5.513, 18.28], [0.307, 7.06, 19.832], [1.025, 0.899, 18.099], [3.801, 2.597, 23.453], [2.114, 2.83, 19.945], [3.772, 1.624, 19.746], [9.864, 9.631, 14.024], [2.089, 8.085, 20.038], [3.804, 4.066, 22.062], [7.303, 4.065, 22.071], [5.486, 4.234, 18.669], [2.059, 6.554, 23.835], [1.565, 8.776, 16.361], [0.3, 4.069, 22.074], [7.3, 2.592, 23.457], [7.994, 9.454, 12.13], [5.562, 0.184, 20.216], [9.05, 6.552, 23.842], [3.74, 6.884, 19.778], [0.314, 1.782, 19.807], [5.534, 7.992, 20.049], [7.048, 5.652, 18.208], [2.068, 5.498, 20.261], [2.054, 3.745, 23.883], [7.305, 1.34, 21.871], [8.919, 9.505, 18.17], [3.809, 6.595, 21.876], [0.293, 1.343, 21.876], [1.331, 5.984, 15.157], [5.553, 5.184, 22.359], [0.298, 9.315, 22.077], [7.304, 6.593, 21.88], [3.796, 8.293, 18.208], [3.799, 9.315, 22.07], [9.049, 3.744, 23.891], [8.84, 4.268, 18.248], [2.172, 4.299, 18.447], [3.802, 7.846, 23.463], [2.124, 9.524, 18.476], [0.3, 7.848, 23.47], [9.051, 5.185, 22.366], [2.07, 0.242, 20.235], [5.552, 1.301, 23.823], [7.301, 7.845, 23.467], [3.8, 1.34, 21.871], [9.05, 0.244, 19.948], [7.303, 9.312, 22.072], [5.552, 6.551, 23.836], [1.119, 9.915, 14.764], [0.299, 2.597, 23.461], [5.544, 2.733, 20.062], [5.552, 10.428, 22.354], [0.303, 6.596, 21.885], [9.049, 8.996, 23.895], [2.049, 10.432, 22.36], [5.548, 3.743, 23.883], [7.292, 6.913, 19.831], [0.248, 8.729, 18.525], [7.128, 3.042, 18.081], [8.933, 8.021, 19.91], [2.049, 1.305, 23.827], [9.049, 10.432, 22.36], [7.289, 1.611, 19.741], [2.054, 5.185, 22.361], [6.242, 2.879, 15.351], [9.047, 1.302, 23.834], [9.084, 5.485, 20.004], [5.55, 5.447, 20.276], [3.927, 3.012, 18.12], [0.353, 7.016, 16.469], [7.153, 8.28, 18.09], [0.317, 2.122, 16.615], [2.85, 4.093, 12.524], [6.554, 5.423, 15.552], [9.068, 3.044, 16.356], [1.895, 3.445, 16.55], [6.99, 0.399, 18.003], [3.552, 2.41, 15.716], [5.434, 9.452, 18.594], [7.487, 6.895, 16.469], [4.183, 4.294, 14.886], [6.568, 10.488, 12.962], [6.766, 7.052, 13.14], [7.56, 1.622, 16.262], [3.85, 0.294, 18.216], [0.66, 4.806, 11.55], [0.219, 3.427, 18.403], [5.172, 9.191, 13.288], [9.248, 5.708, 16.852], [9.326, 0.523, 16.852], [2.714, 5.708, 13.78], [2.101, 9.563, 13.147]]}, "structure_after_r2SCAN": {"cell_angstrom": [10.5, 10.5, 29.0], "elements": "O Si O Si O O Si Si O Si O Si O O O O Si O O O O Si Si O O O Si O O O O O Si O O O O Si O O O O Si O O Si Si Si O O O Si O O Si O O O O O O Si Si O O O O O Si Si Si Si O O O O O Hf O Hf O Hf O O O O Hf O O O Hf O O O Hf Hf O O O O O Hf O O O Hf O O O O O Hf Hf Hf Hf Hf Hf O O Hf O O O O Hf Hf O Hf O O Hf O Hf O O O O Hf Hf Hf O O O O O Sn O Sn O O O O O Sn Zr Zr O Sn O Zr O O O O O O Zr O", "tags": "110001111000001110101000011001101010100010010100000011001001111111111100121211121111221212211211111221221222122112122122212212122222111122121211111111111111111111111111", "positions_angstrom": [[1.818, 7.012, 12.603], [5.859, 4.352, 14.691], [5.775, 4.204, 5.366], [0.482, 7.724, 6.01], [7.397, 4.171, 7.376], [4.312, 6.904, 14.066], [6.034, 1.091, 10.018], [9.543, 9.847, 12.472], [6.32, 4.511, 13.128], [7.151, 4.893, 5.929], [1.87, 5.605, 8.245], [2.647, 4.184, 8.255], [4.549, 8.046, 6.267], [10.038, 4.964, 7.241], [6.754, 2.423, 9.421], [5.998, 5.942, 10.874], [5.925, 7.051, 9.697], [0.224, 9.252, 5.465], [7.41, 7.747, 9.646], [6.677, 8.81, 7.38], [5.958, 1.25, 11.624], [1.114, 0.074, 5.918], [10.056, 5.0, 5.61], [2.691, 8.866, 8.171], [0.391, 0.531, 7.286], [1.311, 1.392, 15.023], [1.913, 3.749, 11.286], [0.072, 7.45, 7.585], [1.223, 1.496, 5.136], [9.937, 5.795, 9.626], [9.266, 8.263, 16.451], [8.544, 4.627, 5.105], [3.433, 9.047, 9.61], [0.797, 4.043, 5.129], [2.688, 3.846, 9.848], [3.434, 2.932, 5.421], [6.887, 10.29, 9.59], [5.918, 7.465, 6.898], [4.088, 4.281, 7.52], [10.306, 6.548, 5.127], [1.192, 2.285, 11.258], [8.363, 1.619, 7.471], [0.286, 5.98, 8.266], [9.292, 3.296, 10.728], [2.669, 10.062, 5.971], [6.914, 5.742, 12.223], [9.507, 0.617, 8.093], [7.537, 9.067, 8.726], [5.611, 6.534, 8.191], [2.092, 7.518, 5.958], [8.942, 9.605, 8.198], [4.738, 3.371, 6.323], [9.653, 0.948, 12.122], [9.947, 1.103, 9.558], [7.131, 2.637, 7.861], [1.788, 3.089, 7.383], [8.475, 5.504, 11.826], [5.706, 2.26, 7.094], [6.842, 6.506, 5.961], [6.282, 8.179, 15.464], [3.69, 0.108, 10.119], [10.152, 1.916, 10.914], [5.614, 7.833, 14.013], [4.781, 8.188, 9.908], [4.534, 0.971, 9.291], [0.039, 8.871, 11.66], [1.101, 6.223, 18.109], [2.326, 8.566, 10.621], [1.586, 8.476, 12.016], [9.678, 4.87, 10.937], [1.808, 2.898, 5.745], [3.081, 8.616, 6.605], [7.35, 0.644, 14.644], [2.147, 9.078, 23.86], [9.02, 2.84, 19.867], [5.647, 9.076, 23.856], [3.966, 5.587, 18.258], [0.386, 7.143, 19.81], [1.128, 0.984, 18.064], [3.898, 2.679, 23.422], [2.204, 2.913, 19.916], [3.858, 1.705, 19.718], [9.95, 9.669, 14.045], [2.18, 8.165, 20.014], [3.9, 4.148, 22.032], [7.399, 4.147, 22.041], [5.578, 4.306, 18.633], [2.156, 6.635, 23.805], [1.642, 8.845, 16.353], [0.397, 4.151, 22.044], [7.396, 2.674, 23.427], [8.024, 9.429, 12.198], [5.664, 0.264, 20.188], [9.146, 6.634, 23.812], [3.824, 6.962, 19.744], [0.401, 1.86, 19.777], [5.619, 8.073, 20.02], [7.142, 5.728, 18.186], [2.156, 5.578, 20.226], [2.151, 3.827, 23.852], [7.401, 1.422, 21.841], [9.004, 9.577, 18.14], [3.905, 6.676, 21.846], [0.39, 1.425, 21.846], [1.391, 6.026, 15.16], [5.65, 5.266, 22.329], [0.395, 9.397, 22.047], [7.4, 6.675, 21.85], [3.882, 8.361, 18.18], [3.896, 9.396, 22.04], [9.145, 3.826, 23.86], [8.932, 4.344, 18.21], [2.262, 4.367, 18.414], [3.898, 7.928, 23.433], [2.21, 9.59, 18.45], [0.397, 7.93, 23.44], [9.147, 5.267, 22.336], [2.156, 0.327, 20.208], [5.648, 1.383, 23.792], [7.397, 7.927, 23.436], [3.896, 1.422, 21.841], [9.146, 0.329, 19.922], [7.399, 9.394, 22.042], [5.649, 6.632, 23.806], [1.209, 9.977, 14.739], [0.396, 2.679, 23.43], [5.634, 2.819, 20.032], [5.648, 10.51, 22.323], [0.399, 6.677, 21.855], [9.145, 9.078, 23.864], [2.146, 10.514, 22.329], [5.645, 3.824, 23.853], [7.379, 6.993, 19.803], [0.328, 8.817, 18.524], [7.229, 3.118, 18.067], [9.01, 8.107, 19.9], [2.145, 1.387, 23.797], [9.146, 10.514, 22.33], [7.382, 1.694, 19.715], [2.15, 5.267, 22.33], [6.267, 2.953, 15.405], [9.143, 1.384, 23.803], [9.186, 5.574, 19.974], [5.649, 5.52, 20.243], [4.012, 3.087, 18.09], [0.425, 7.088, 16.439], [7.241, 8.353, 18.068], [0.395, 2.183, 16.573], [2.867, 4.089, 12.531], [6.589, 5.484, 15.567], [9.153, 3.117, 16.324], [1.976, 3.49, 16.519], [7.075, 0.477, 17.977], [3.62, 2.454, 15.676], [5.517, 9.525, 18.565], [7.552, 6.97, 16.441], [4.221, 4.339, 14.898], [6.612, 10.519, 12.962], [6.788, 7.071, 13.143], [7.633, 1.698, 16.244], [3.934, 0.365, 18.207], [0.664, 4.791, 11.572], [0.305, 3.503, 18.379], [5.208, 9.24, 13.31], [9.321, 5.78, 16.808], [9.407, 0.607, 16.839], [2.753, 5.723, 13.763], [2.139, 9.548, 13.121]]}, "run_times": ["melt and quench of 2 cells with the learned potential PET-MAD, 64 runs (168 atoms): 2,034 to 7,077 s each on 4 vCPUs (AMD EPYC, Intel Xeon).", "r²SCAN relaxation, 127 runs (168 atoms): 129 to 1,223 s each on 16 vCPUs (AMD EPYC, Intel Xeon).", "HSE06 single point, 4 runs (168 atoms): 592 to 696 s each on 16 vCPUs (AMD EPYC, Intel Xeon)."]}